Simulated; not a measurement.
{"formula": "Pb2TcBr8", "space_group": "C2/m", "property": "electric field gradients and quadrupole couplings", "method": {"name": "r²SCAN+rVV10", "program": "dft", "known_error": "In our tests on 74 crystals, none a known magnet or with a U, 83 quadrupole couplings lay typically 10% from the measured ones, but small ones can be far off, and in four salts with nearly degenerate d orbitals Fe's Mössbauer splittings were mostly 1.6 to 3 times too large."}, "notes": ["The gradients are for atoms at rest. Vzz is the tensor's principal value of largest size. A coupling is the size of eQVzz/h, for the isotope's tabulated quadrupole moment Q (Stone, IAEA, INDC(NDS)-0833, 2021). A site's number counts its element's sites in the structure's order.", "Spin–orbit coupling is left out, which can move the gradients at and beside Pb. In our tests it moved some heavy elements' by next to nothing, and Bi's in Bi₂Se₃ by over half.", "We haven't compared a gradient at Pb with measurement, so the known error doesn't cover it.", "The gradients are those of the magnetic state, whose order, uneven filling of the orbitals or slight distortion can give a site a gradient or an asymmetry that the structure's symmetry forbids. Where it makes a site's atoms differ, the largest is given. An NQR line leaves out the hyperfine field of that order, which would split it.", "The remaining notes are on the crystal's structure and ground state.", "Without a U, the gap in r²SCAN+rVV10 of a compound with moments on an open d shell can be several times too narrow.", "r²SCAN+rVV10 can choose the wrong magnetic order, or give one to a crystal that really has none."], "structure": {"cell": {"a": 11.995, "b": 8.057, "c": 7.568, "beta": 88.96}, "sites": [["Pb", "4h", 0, -0.248, 0.5], ["Tc", "2a", 0, 0, 0], ["Br", "4i", 0.1392, 0, 0.745], ["Br", "4i", 0.3491, 0, 0.3874], ["Br", "8j", 0.1149, 0.2237, 0.1424]], "relaxed_in": "r²SCAN+rVV10", "starting_structure": "a calculated one from the Alexandria database"}, "values": {"sites": {"Pb": {"Vzz_1e21_V_per_m2": -6.55, "asymmetry": 0.66}, "Tc": {"Vzz_1e21_V_per_m2": 1.39, "asymmetry": 0.1, "isotope": "99Tc", "quadrupole_coupling_size_MHz": 4.32, "highest_NQR_line_MHz": 0.719}, "Br1": {"Vzz_1e21_V_per_m2": 25.1, "asymmetry": 0.24, "Vzz_axis": "towards a neighbouring Tc", "isotope": "79Br", "quadrupole_coupling_size_MHz": 187, "highest_NQR_line_MHz": 94.5}, "Br2": {"Vzz_1e21_V_per_m2": -18.8, "asymmetry": 0.09, "Vzz_axis": "at 90° to its shortest bond (to Pb)", "isotope": "79Br", "quadrupole_coupling_size_MHz": 140, "highest_NQR_line_MHz": 70.2}, "Br3": {"Vzz_1e21_V_per_m2": 28.5, "asymmetry": 0.77, "Vzz_axis": "towards a neighbouring Tc", "isotope": "79Br", "quadrupole_coupling_size_MHz": 213, "highest_NQR_line_MHz": 117}}}, "ground_state": {"method": "r²SCAN+rVV10", "program": "dft", "energy_above_hull_meV_per_atom": 31, "magnetic_order": "antiferromagnetic"}, "notes_on_the_results": {"notes": ["By Löwdin's projections, Br1's p orbital along the axis of Vzz holds 1.63 electrons, and the two across it 1.83 each on average; Br2's p orbital along the axis of Vzz holds 1.92 electrons, and the two across it 1.72 each on average; Br3's p orbital along the axis of Vzz holds 1.61 electrons, and the two across it 1.85 each on average. These counts move charge from anions to cations, so they compare only between sites with like neighbours, and to about 0.03 electron. In our tests such counts followed large changes of a gradient, but not always those of about 10%."]}, "run_times": {"this_property": ["r²SCAN+rVV10 single point with electric field gradients (22 atoms, 72 k-points, spin-polarised): 91 s on 16 vCPUs (Intel Xeon).", "r²SCAN+rVV10 single point (22 atoms, 72 k-points, spin-polarised): 91 s on 16 vCPUs (Intel Xeon).", "Together these used 49 vCPU-minutes."]}}